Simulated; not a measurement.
{"formula": "BiFeO3", "space_group": "R3c", "property": "the elastic constants, and the bulk, shear and Young's moduli", "method": {"name": "small strains, starting from the crystal as relaxed in PBE", "program": "our DFT code", "run_in": "PBE", "as_run": ["Our DFT code strained the relaxed crystal, in PBE."], "by_quantity": ["bulk modulus: PBE, Hill's mean"], "in_general": "The cell is strained slightly along each independent direction, its atoms are relaxed, and the elastic constants are read from the stresses, in the ground state's own method and magnetic order. The moduli are Hill's means for a dense polycrystal at 0 K. They say how a perfect crystal gives at first, and nothing of when it yields or breaks. Our DFT code, VASP or ABINIT gives the forces and stresses, and our own scripts fit the constants to them. Outside our DFT code they also relax the atoms, and they correct VASP's stress for its cutoff."}, "notes": ["Our DFT code strained the relaxed crystal, in PBE."], "caution": "Some of these results are doubtful; see the notes after them.", "values": {"bulk_modulus_in_GPa": 94, "shear_modulus_in_GPa": 27, "Young's_modulus_in_GPa": 75}, "structure": {"cell": {"a": 5.62, "c": 14.035}, "sites": [["Bi", "6a", 0, 0, 0], ["Fe", "6a", 0, 0, 0.2227], ["O", "18b", 0.1023, 0.3493, 0.2847]], "relaxed_in": "PBE", "starting_structure": "a measured one from the Crystallography Open Database"}, "notes_on_the_results": {"notes": ["Elastic constants in GPa (atoms relaxed under strains of about 1%, x along a and y in the plane of a and b, averaged over magnetic domains): C₁₁ = 193, C₁₂ = 109, C₁₃ = 41.7, C₃₃ = 124, C₄₄ = 25.8, C₁₄ = 25.7.", "A polycrystal, by Hill's mean: bulk modulus 94.0 GPa, shear modulus 27.3 GPa, Young's modulus 74.5 GPa, Poisson's ratio 0.37. The crystal is so anisotropic that the mean is only a rough guide, since Reuss's and Voigt's bounds put the shear modulus between 14.7 and 39.8 GPa."]}, "run_times": {"this_calculation": ["Our DFT code, PBE relaxation in a fixed cell for the elastic constants, 9 runs (10 atoms, 5×5×5 k-mesh, spin-polarised): from 14 s (4 steps) to 55 s (5 steps) on 16 vCPUs, summing to 4.0 min."]}}